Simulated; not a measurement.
{"formula": "SrRh2Ga2", "space_group": "Fddd", "property": "Seebeck coefficient against doping and temperature", "of": {"carriers": "holes"}, "method": {"name": "Boltzmann equation at a constant relaxation time, on HSE06's bands with spin–orbit coupling, as our own script fitted them to its levels and r²SCAN's", "program": "The DFT code and BoltzTraP2 26.3.1", "known_error": "In our tests on five undoped semimetals at 300 K, it had the wrong sign in two, and missed the measured coefficients by 8 to 79 μV/K, while it gave another, Fe₂VAl, a false gap of about 1 eV. In later tests with the DFT code on ScAs and WSi₂, whose bands overlap by over 1 eV, it had the right signs, and missed their small coefficients by up to 7 μV/K. In our tests on 16 doped crystals with gaps under 1 eV in r²SCAN, it missed 66 measured coefficients by 20 μV/K in the median, and nine in ten by under 70."}, "notes": ["BoltzTraP2 interpolated the bands from 825 k-points that symmetry leaves distinct, and misses further points near the edges by about 4 meV.", "In an intermetallic compound of a transition metal, HSE06 can make the gap far too wide.", "Each mass is that of one parabolic band with as many holes and the same conductivity or Seebeck coefficient. Those are of the holes alone, and count the undoped crystal's own among them.", "The values without an axis are for grains of all orientations side by side.", "While one sign of carrier conducts, the coefficient depends on how the relaxation time changes with energy, and not on its length. The second set of values has scattering in proportion to the density of states, which in doped crystals missed measurements by more, nearly always falling short, and sometimes had the wrong sign.", "Doping only moves the Fermi level in the static crystal's bands, which is crude at 10²¹ per cm³. Phonon drag and polarons are left out, and whether the crystal can be so doped or so heated isn't calculated."], "caution": "Some of these results are doubtful; see the notes after them.", "values": {"net_doping_per_cm3": [1e+18, 1e+19, 1e+20, 1e+21], "seebeck_coefficient_microvolt_per_K": {"300 K": [-52, 102, 99, 74], "600 K": [-66, -21, 169, 118], "900 K": [-46, -35, 68, 141]}, "seebeck_coefficient_with_scattering_by_density_of_states_microvolt_per_K": {"300 K": [109, 107, -34, -14], "600 K": [73, 70, 13, -14], "900 K": [41, 41, 32, -4]}, "seebeck_coefficient_by_axis_microvolt_per_K": {"a": {"300 K": [3, 138, 140, 59], "600 K": [93, 136, 220, 104], "900 K": [79, 90, 164, 134]}, "b": {"300 K": [-43, 111, 78, 79], "600 K": [-36, 4, 160, 123], "900 K": [-4, 6, 96, 147]}, "c": {"300 K": [-65, 91, 78, 82], "600 K": [-124, -83, 141, 126], "900 K": [-108, -98, 7, 142]}}, "conductivity_over_relaxation_time_1e18_per_ohm_m_s": {"300 K": [1.2, 2.0, 12, 83], "600 K": [6.1, 6.0, 11, 71], "900 K": [17, 16, 17, 63]}, "conductivity_over_relaxation_time_by_axis_1e18_per_ohm_m_s": {"a": {"300 K": [0.43, 0.77, 12, 79], "600 K": [3.0, 3.3, 9.8, 67], "900 K": [10, 10, 13, 58]}, "b": {"300 K": [0.96, 1.6, 9.8, 60], "600 K": [4.6, 4.6, 8.9, 52], "900 K": [12, 12, 13, 47]}, "c": {"300 K": [2.3, 3.7, 15, 110], "600 K": [11, 10, 15, 93], "900 K": [28, 28, 27, 84]}}, "undoped_seebeck_coefficient_microvolt_per_K": {"300 K": -89, "600 K": -71, "900 K": -47}, "undoped_seebeck_coefficient_with_scattering_by_density_of_states_microvolt_per_K": {"300 K": 101, "600 K": 73, "900 K": 41}, "undoped_seebeck_coefficient_by_axis_microvolt_per_K": {"a": {"300 K": -32, "600 K": 87, "900 K": 78}, "b": {"300 K": -82, "600 K": -41, "900 K": -5}, "c": {"300 K": -103, "600 K": -128, "900 K": -109}}, "undoped_conductivity_over_relaxation_time_1e18_per_ohm_m_s": {"300 K": 1.2, "600 K": 6.1, "900 K": 17}, "undoped_conductivity_over_relaxation_time_by_axis_1e18_per_ohm_m_s": {"a": {"300 K": 0.42, "600 K": 3.0, "900 K": 10}, "b": {"300 K": 0.94, "600 K": 4.6, "900 K": 12}, "c": {"300 K": 2.3, "600 K": 11, "900 K": 28}}, "undoped_carriers_of_each_sign_per_cm3": {"300 K": 3.2e+18, "600 K": 2.4e+19, "900 K": 9.3e+19}, "fermi_level_below_the_valence_band_top_eV": {"300 K": [0.0, 0.03, 0.19, 0.34], "600 K": [0.03, 0.04, 0.13, 0.31], "900 K": [0.05, 0.05, 0.09, 0.27]}, "conductivity_mass_in_electron_masses": {"300 K": [0.14, 0.16, 0.23, 0.34], "600 K": [0.22, 0.22, 0.27, 0.4], "900 K": [0.33, 0.33, 0.35, 0.45]}, "seebeck_mass_in_electron_masses": {"300 K": [0.28, 0.27, 0.76, 2.6], "600 K": [0.57, 0.6, 1.0, 2.2], "900 K": [1.3, 1.3, 1.4, 2.0]}, "highest_power_factor_over_relaxation_time_1e10_W_per_m_K2_s": {"300 K": 47, "600 K": 100, "900 K": 130}, "doping_at_that_power_factor_per_cm3": {"300 K": 7e+20, "600 K": 8e+20, "900 K": 1e+21}, "seebeck_coefficient_at_that_power_factor_microvolt_per_K": {"300 K": 87, "600 K": 128, "900 K": 141}, "with_a_coefficient_of_at_least_100_microvolt_per_K": {"highest_power_factor_over_relaxation_time_1e10_W_per_m_K2_s": {"300 K": 43}, "doping_at_that_power_factor_per_cm3": {"300 K": 4e+20}, "seebeck_coefficient_at_that_power_factor_microvolt_per_K": {"300 K": 101}}, "gap_of_these_bands_eV": 0.05}, "structure": {"origin_choice": 2, "cell": {"a": 5.785, "b": 10.507, "c": 13.393}, "sites": [["Sr", "8a", 0.125, 0.125, 0.125], ["Rh", "16g", 0.125, 0.125, 0.5082], ["Ga", "16f", 0.125, 0.4448, 0.125]], "relaxed_in": "r²SCAN", "starting_structure": "a calculated one from the Materials Project"}, "ground_state": {"method": "r²SCAN", "program": "dft", "energy_above_hull_meV_per_atom": 0, "magnetic_order": "none"}, "notes_on_the_results": {"notes": ["The bands are r²SCAN's, corrected by a fit to HSE06's own levels at 50 k-points. Near the edges the fit misses a point that is left out of it by about 13 meV, on average.", "The bands have a gap of 0.05 eV, against a gap of 0.02 eV in r²SCAN with spin–orbit coupling. A narrow gap or an overlap can change much with the method, and these results with it. HSE06 was made self-consistent on a thin k-mesh, which can widen a narrow gap by about 0.05 eV.", "Within 0.3 eV of their top, the valence bands have maxima at a point near k = (0.1, 0.05, 0) (2 valleys), at a point near k = (0.13, 0.99, 0.99) (2 valleys, 0.17 eV lower), at the zone-boundary point k = (0.5, 0.5, 0.5) (4 valleys, 0.25 eV lower) and at Γ (one valley, 0.29 eV lower). Here k is in the reciprocal axes of the conventional cell. Valleys with a barrier of under 15 meV between them count as one.", "If the real crystal has a gap, even HSE06 may leave it too narrow or closed, since the structure was relaxed without one, which can move the bonds that set it.", "The undoped crystal's own electrons and holes change the coefficient by 10 μV/K or more up to 10¹⁹ per cm³ at 300 K, up to 10²⁰ at 600 K and up to 10²⁰ at 900 K, and the second set's often at heavier doping and lower temperature too. Those values, of which some even have their sign reversed, hang on the gap, and on giving electrons and holes the same relaxation time.", "The undoped values hang on the gap, and the coefficient above all on the assumption that electrons and holes have the same relaxation time. At 300, 600 and 900 K the two sets disagree even in its sign, so the bands alone don't settle it.", "The highest power factor is sought among the dopings of 10¹⁷ to 10²¹ per cm³ that give the coefficient the carriers' own sign, and leave the Fermi level within 0.5 eV of the gap. At 900 K it is still rising at one of those limits. At 300 K its coefficient is under 100 μV/K in size, so the carriers' own conduction of heat would leave a poor thermoelectric.", "The remaining notes are on the crystal's structure and ground state.", "The ground state's bands, in r²SCAN, touch or overlap only slightly, and that functional can close a real gap."]}, "run_times": {"this_property": ["r²SCAN+SOC single point with band energies, 14 runs (10 atoms, 5×5×5 k-mesh): from 13 s (bands at 4 k-points) to 39 s (bands at 91 k-points) on 16 vCPUs (AMD EPYC), summing to 6.6 min.", "Gaussian-process model of a hybrid's correction to the bands, 4 runs: 2 s each on 4 vCPUs (AMD EPYC), summing to 8 s.", "HSE06+SOC single point with band energies, 4 runs (10 atoms, 3×3×3 k-mesh, light settings): from 1.9 min to 3.0 min (both of those: bands at 12 k-points) on 16 vCPUs, summing to 9.4 min.", "BoltzTraP2, band interpolation and Boltzmann transport (10 atoms, 7 bands, 825 irreducible k-points): 28 s on 4 vCPUs (AMD EPYC).", "BoltzTraP2, band interpolation and search for valleys (10 atoms, 7 bands, 825 irreducible k-points): 26 s on 4 vCPUs (AMD EPYC).", "Together these used 4.4 vCPU-hours."]}}